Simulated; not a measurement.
{"material": "amorphous Ta₈₀Al₁₂Nb₈ oxide", "nominal_atomic_percent": {"Al": 3.55, "Nb": 2.37, "O": 70.41, "Ta": 23.67}, "how_its_cells_were_made": "The learned potential PET-MAD-S 1.6 cooled 6 melts of about 101 atoms (starting temperature 3900 to 4500 K) at 86 to 98 K/ps, with its pressure corrected to DFT's, to 45% of their starting temperature, and then to 300 K in a few ps. VASP, in r²SCAN+rVV10 without spin, then relaxed each glass's atoms and volume at 0 K. Springs kept the hot anions from pairing. So fast a quench leaves more disorder than a real glass has, and the composition may really crystallise or unmix.", "cells": 6, "density": {"method": "The volume that VASP's r²SCAN+rVV10 gave after the learned potential's quench.", "known_error": "It was 4% from the measured density (root mean square) in 45 oxide glasses and dense films.", "g_per_cm3": 6.87}, "thermal_conductivity": {"method": "Calculated by the harmonic theory of Allen and Feldman, in r²SCAN+rVV10 without spin, by our plane-wave PAW DFT code. That relaxed each cell's atoms again at its volume, to 0.003 eV/Å, and found its force constants by perturbation theory, at 500 eV and Γ. They were interpolated to 4×4×4 wavevectors, with the long-ranged forces of the Born charges. A mode's diffusivity sums its couplings to the others by the heat flux, and we gave that sum's delta function a Gaussian's standard deviation of 1.1 to 1.2 meV, which is four spacings of the lower half of the modes. The modes have Bose–Einstein statistics, and the structure is frozen at every temperature. Anharmonicity, the long free paths of sound waves, any electrons' heat and a film's interfaces are left out.", "known_error": "It usually reads low, and it failed its check on films. For about 55 bulk oxide glasses at room temperature, it gave a median 0.8 of the measured value, and 0.65 to 1.1 for eight in ten. About a quarter of those were measured as diffusivities, which we multiplied by our own heat capacities. For 19 oxide and nitride films the median was 0.8 too, but that range was 0.5 to 1.6, and it predicted the changes between one laboratory's films no better than assuming none. In–Zn and In–Ga–Zn oxides read 0.45 to 0.75, and no oxide of Hf or Zr could be checked. Other temperatures are nearly unchecked, and the cold values can be much lower still, as Si₃N₄'s was at 100 K.", "numerical_tests": "In tests on three to fourteen oxide cells each, other k-points, a higher cutoff or HSE06 moved the value at 300 K by under 2%. Twice the atoms moved Al₂O₃'s by 2%, and SiO₂'s by −1 ± 8%. VASP's force constants, with our own sum, agreed within 3% in two cells.", "cautions": ["Some of these results are doubtful; see the notes after them."], "at_300_k_w_per_m_k": 0.666, "its_standard_error_over_the_cells": 0.01, "by_cell_at_300_k_w_per_m_k": {"1": 0.666, "2": 0.677, "3": 0.651, "4": 0.665, "5": 0.63, "6": 0.706}, "thermal_diffusivity_at_300_k_mm2_per_s": 0.306, "by_temperature_w_per_m_k": {"100 K": 0.345, "150 K": 0.465, "200 K": 0.552, "250 K": 0.617, "300 K": 0.666, "400 K": 0.731, "500 K": 0.771, "600 K": 0.795}, "notes_on_the_results": {"cautions": ["In cells 1, 5 and 6, some interpolated modes away from Γ are imaginary, and are left out."]}}, "minimum_thermal_conductivity": {"method": "Cahill and Pohl's formula, for comparison, with the speeds of sound from Voigt's averages of VASP's r²SCAN+rVV10 elastic constants. For those a learned potential proposed how the ions follow a strain.", "known_error": "For about 75 oxides and nitrides, the value at 300 K was a median 1.0 times the measured one, and 0.7 to 1.6 for eight in ten. Such cells' Young's moduli average about a fifth under the measured ones, so the speeds are probably a tenth low.", "longitudinal_and_transverse_speeds_km_per_s": [4.11, 2.28], "at_300_k_w_per_m_k": 0.78, "at_high_temperature_w_per_m_k": 0.84}, "thermodynamics": {"method": "Our harmonic sums over the same r²SCAN+rVV10 modes of our DFT code, at constant volume.", "known_error": "They weren't checked against measurements. They leave out anharmonicity, expansion, the glass transition and the configurational entropy.", "heat_capacity_j_per_g_k": {"100 K": 0.134, "150 K": 0.198, "200 K": 0.249, "250 K": 0.287, "300 K": 0.317, "400 K": 0.356, "500 K": 0.38, "600 K": 0.395}, "vibrational_entropy_at_300_k_j_per_k_and_mole_of_atoms": 19.6, "zero_point_energy_mev_per_atom": 73.9}, "vibrations": {"method": "Our sums over the same harmonic r²SCAN+rVV10 modes and Allen–Feldman diffusivities of our DFT code, with the cells pooled. A participation ratio is 1 where all atoms share a mode's energy equally.", "known_error": "They weren't checked against measurements. In four cells of various glasses, VASP's wavenumbers agreed within about 5 cm⁻¹ (root mean square). So small a cell describes the lowest band poorly, and overstates a localised mode's participation ratio.", "columns": ["per cent of the modes", "their mean diffusivity in mm²/s", "per cent of the conductivity at 300 K", "their mean participation ratio at Γ", "per cent of the infrared intensity at Γ, by the Born charges of every cell"], "by_wavenumber_per_cm": {"0 to 100": [10.3, 0.527, 24.2, 0.24, 0.6], "100 to 200": [16.9, 0.322, 23.4, 0.34, 4.0], "200 to 300": [16.2, 0.293, 18.9, 0.39, 10.7], "300 to 400": [13.7, 0.276, 13.5, 0.36, 12.3], "400 to 500": [11.7, 0.193, 7.1, 0.27, 11.6], "500 to 600": [8.4, 0.164, 3.6, 0.17, 15.8], "600 to 700": [8.0, 0.232, 3.9, 0.19, 24.2], "700 to 800": [5.0, 0.278, 2.4, 0.19, 12.0], "800 to 900": [4.1, 0.352, 1.9, 0.23, 5.1], "900 to 1000": [4.8, 0.216, 1.0, 0.16, 3.3], "1000 to 1100": [1.0, 0.068, 0.1, 0.08, 0.5]}}, "dielectric_response": {"method": "Perturbation theory in r²SCAN+rVV10 by our DFT code, on a shifted 2×2×2 mesh, with the ions' part from the harmonic modes at Γ. One soft mode can dominate that part in a cell, so these are medians over every cell.", "known_error": "These weren't themselves checked against measurements. In 356 oxide cells both constants were a median 2% above those of a method in VASP, whose static constant erred by about 25% against measured oxides. That one was 1.6 to 1.8 times too high for five of nine films with much La or Zr, and only 0.4 to 0.6 of the four highest measured constants, those of Nb₂O₅, SrTa₂O₆, LaLuO₃ and a bismuth borate.", "electronic_dielectric_constant": 4.14, "static_dielectric_constant": 17.9, "mean_born_charges_e": {"Al": 3.43, "Nb": 5.53, "O": -2.42, "Ta": 6.07}}, "run_times": ["r²SCAN+rVV10 relaxation, perturbation theory with a field and Allen–Feldman sums in our DFT code, 6 runs (101 to 102 atoms): 531 to 750 s each on 16 vCPUs (AMD EPYC)."]}